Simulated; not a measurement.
{"formula": "SnV3Br8", "space_group": "R-3m", "property": "relaxed structure and formation energy", "method": {"name": "r²SCAN+U+rVV10 (U = 1 eV on V)", "program": "dft", "known_error": "On oxides and halides with a U in our tests, it missed measured formation enthalpies by 0.03 eV per atom and volumes by 2% on average. Its competing phases and elements may have used any of our builds. Put on one zero, their energies agreed within 0.13 meV per atom in nine of ten, but about one magnetic run in fifty ended in another state."}, "notes": ["The values with spin–orbit coupling rest on a further run, with no atom moved and the spins started along c. All the others leave it out.", "The hull is built from a list of measured and predicted phases of these elements, in the same method. Most of those were relaxed by a learned potential and then loosely by DFT, which in a few left the potential's cell as it was.", "The energies of the metals with a U, and of O₂, F₂ and Cl₂, each have a shift that is fitted to measured formation enthalpies.", "A label such as Br1 counts that element's sites, in the structure's order.", "Our list of phases has no other structure of this formula, so none was compared.", "Its gap is called direct or indirect in the zone of the magnetic cell, which is twice as large as the crystal's primitive cell and folds its bands.", "In our tests on five chlorides and bromides, the gap in r²SCAN with a U was up to 1.5 eV too narrow.", "r²SCAN+U+rVV10 can choose the wrong magnetic order, or give one to a crystal that really has none."], "caution": "Some of these results are doubtful; see the notes after them.", "structure": {"cell": {"a": 7.895, "c": 18.718}, "sites": [["Sn", "3a", 0, 0, 0], ["V", "9e", 0.5, 0, 0], ["Br", "6c", 0, 0, 0.2559], ["Br", "18h", 0.1522, 0.8478, 0.5847]], "relaxed_in": "r²SCAN+U+rVV10 (U = 1 eV on V)", "before_relaxation": {"source": "a calculated one from the Alexandria database", "space_group": "C2/m", "cell": {"a": 13.785, "b": 7.959, "c": 8.326, "beta": 124.36}, "sites": [["Sn", "2a", 0, 0, 0], ["V", "2b", 0, 0.5, 0], ["V", "4e", 0.25, 0.25, 0], ["Br", "4i", 0.2581, 0, 0.2207], ["Br", "4i", 0.2636, 0, 0.7954], ["Br", "8j", 0.0162, 0.2743, 0.7793]]}}, "values": {"formation_energy_eV_per_atom": -1.068, "energy_above_hull_meV_per_atom": 47, "band_gap_eV": 2.57, "gap_is_direct": false, "least_direct_gap_eV": 2.59, "density_g_per_cm3": 4.49, "volume_Å3_per_atom": 28.07, "magnetic_order": "antiferromagnetic", "kind_of_order_is_decided_in_this_method": false, "net_moment_μB_per_formula_unit": 0.0, "formation_energy_with_spin_orbit_eV_per_atom": -1.062, "band_gap_with_spin_orbit_eV": 2.56, "dimensions_of_bonding": 2, "is_polar": false, "nearest_neighbours_Å": {"V–Br": 2.67, "Sn–Br": 2.91}, "neighbours": {"Sn": "6 Br at 2.91 Å [SnBr₆ octahedron, angles 85 to 95°]", "V": "6 Br (4 at 2.67 and 2 at 2.70 Å) [VBr₆ octahedron, angles 85 to 95°]", "Br1": "3 V at 2.70 Å", "Br2": "2 V at 2.67 Å and 1 Sn at 2.91 Å"}, "shortest_distances_of_other_pairs_Å": {"Sn–V": 3.95, "V–V": 3.95}, "lowest_mixture_of_other_formulas": [{"formula": "VBr2", "space_group": "P-3m1", "share_of_atoms": 0.75, "formation_energy_eV_per_atom": -1.209, "structure_is_from": "the Materials Project"}, {"formula": "SnBr2", "space_group": "Pnma", "share_of_atoms": 0.25, "formation_energy_eV_per_atom": -0.832, "structure_is_from": "the Materials Project"}], "energy_above_that_mixture_meV_per_atom": 47}, "notes_on_the_results": {"notes": ["DFT reaches this structure both by itself and after a learned potential has taken the relaxation's first steps. No distortion of lower symmetry was looked for, except any that an order of spins or orbitals brings, so the crystal may be unstable against one.", "The crystal's relaxation began in space group C2/m with 12 atoms in the primitive cell, and ended within 0.03 Å of the higher symmetry of space group R-3m.", "Through its 6 Br, Sn shares edges with 6 V. Through its 6 Br, V shares edges with 2 Sn and 4 V.", "The strongest bonds, judged by their lengths, form layers, and the shortest contact between those is Br–Br at 3.79 Å.", "The formation energy is relative to grey Sn, V's fitted energy and solid Br₂.", "The magnetic order is undecided, since the lowest states are too close to rank with confidence.", "The gap depends on the order: in r²SCAN+U+rVV10 and on the same k-points, another state, with a net moment of 9.0 μB per formula unit, has a gap that is 0.37 eV narrower.", "Occupations of the d shells' natural orbitals, out of 1 for each spin, with U = 1 eV on V: V, majority 0.99 × 3, 0.17, 0.16 and minority 0.13, 0.12, 0.03 × 3."]}, "run_times": {"relaxation_and_ground_state": ["The learned potential PET-OMat, first guess at the structure, which DFT may not use (12 atoms): 11 s on 4 vCPUs (Intel Xeon).", "r²SCAN+U+rVV10 single point, 8 runs: from 5 s (12 atoms, 3×3×3 k-mesh, light settings) to 19 s (12 atoms, 3×3×3 k-mesh, spin-polarised) on 4 vCPUs (Intel Xeon), summing to 1.7 min.", "r²SCAN+U+rVV10 single point, 11 runs (spin-polarised, light settings): from 5 s (12 atoms, 48 k-points) to 48 s (24 atoms, 30 k-points) on 16 vCPUs, summing to 2.5 min.", "r²SCAN+U+rVV10 relaxation, 9 runs (spin-polarised): from 7 s (12 atoms, 3×3×3 k-mesh, 2 steps) to 27 s (24 atoms, 64 k-points, 2 steps) on 16 vCPUs, summing to 2.1 min.", "r²SCAN+U+rVV10 single point with band energies, 4 runs (24 atoms, spin-polarised): from 20 s (15 k-points, bands at 14 k-points) to 75 s (64 k-points, bands at 60 k-points) on 16 vCPUs (Intel Xeon), summing to 3.1 min.", "r²SCAN+U+rVV10+SOC single point with band energies (24 atoms, 15 k-points, bands at 14 k-points): 44 s on 16 vCPUs (Intel Xeon).", "Together these used 2.4 vCPU-hours."]}}